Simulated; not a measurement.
{"formula": "Al8SbAs7", "space_group": "F-43m", "property": "a dopant's or impurity's charge states, levels and formation energy", "of": {"defect": "interstitial Li"}, "series": ["Guests between the atoms in Al8SbAs7 (F-43m)", "Li between the atoms in different crystals"], "results": {"r²SCAN": {"method": {"name": "r²SCAN supercell at one k-point, searched from several starting structures in PBEsol, corrected for its size, and set against HSE06's band edges, with the energies of the states that are stable or nearly so from a larger supercell of 128 atoms at four k-points", "program": "VASP 6.6.1 for the supercells and the alignment of the band edges, and our DFT code for the host's permittivities, gap in HSE06 and competing phases, with our own scripts for the search, the relaxations and the size correction", "known_error": "As it's run here, against 10 measured levels of interstitials (all in Si or Ge), this method was 0.08 eV off on average, or 7% of the gap (18% at worst), where guessing mid-gap is 27% off. Any that it didn't find in the gap (2) count as at its edge. That passed our mark. The tests of the method as it's run here weren't blind: the calculation, and our rules for which values count, were refined after results on those cases had been seen, though nothing was fitted to them. Formation energies were checked only for 8 interstitial 3d metals in Si, and were 0.43 eV (16%) from measured ones on average, and mostly too low.", "formation_energies": "They are VASP's, all lowered by 0.01 eV, which is our DFT code's difference from it on single points at a charge of +1, each with its own elements. That is because VASP's PAW files here are lighter."}, "values": {"host_band_gap_in_HSE06_eV": 1.65, "stable_charges": [1, 0], "transition_levels": [{"charges": "+1/0", "rests_on": "a hydrogen-like model with r²SCAN's band mass", "above_valence_band_eV": 1.62, "below_conduction_band_eV": 0.03, "kind": "shallow donor"}], "formation_energy_with_fermi_level_at_valence_band_top_eV": {"+1": -0.56, "0": 1.06}, "formation_energy_with_fermi_level_in_mid_gap_eV": 0.27, "growth_for_these_energies": {"favours_the_defect": "most", "chemical_potentials_from_elements_at_0_K_eV": {"Li": -0.84}, "in_equilibrium_with": ["the phases into which the crystal would decompose, in its place", "elemental Al", "solid AlSb from the Materials Project", "solid Li₃AlSb₂ from our own calculations"]}}, "bader_charges": {"method": "Bader's partition of r²SCAN's density in our DFT code, on VASP's structures and spins, in units of e. They are usually much smaller than formal charges.", "by_the_cell's_charge": {"+1": {"guest": 0.86, "nearest_neighbours": [{"element": "Al", "count": 6, "mean_charge": 2.06, "in_the_perfect_crystal": 2.08}, {"element": "Sb", "count": 1, "mean_charge": -2.02, "in_the_perfect_crystal": -1.97}, {"element": "As", "count": 3, "mean_charge": -2.14, "in_the_perfect_crystal": -2.09}]}}}, "second_code": {"method": "Our DFT code repeated the stable states in r²SCAN as single points on VASP's structures and spins, with its own PAW files and its own energies of the elements. It then searched each for a lower electronic state, with the spin free and the atoms held. The structures, the band edges, any change in a larger supercell and any hydrogen-like estimate are taken from the first calculation, so those aren't checked.", "formation_energy_from_the_elements_in_mid_gap": {"VASP_eV": -0.56, "dft_eV": -0.58, "difference_as_percent": -2.7}, "search_by_charge": {"+1": "It found no state more than 0.05 eV lower."}}}, "HSE06": {"method": {"name": "HSE06 supercell at one k-point, with the atoms relaxed from where r²SCAN left them after a search in PBEsol, and corrected for its size, with r²SCAN's changes of energy in a larger supercell of 128 atoms at four k-points", "program": "Our DFT code, after the semilocal runs in VASP 6.6.1, with our own scripts for the search, the relaxations and the size correction", "known_error": "As it's run here, against 9 measured levels of interstitials (all in Si or Ge), this method was 0.13 eV off on average, or 12% of the gap (28% at worst), where guessing mid-gap is 26% off. Any that it didn't find in the gap (2) count as at its edge. That missed our pass mark, since it lacked over a fifth of the levels. It gave no value for 1 more. The tests of the method as it's run here weren't blind: the calculation, and our rules for which values count, were refined after results on those cases had been seen, though nothing was fitted to them."}, "values": {"host_band_gap_eV": 1.66, "stable_charges": [1, 0], "transition_levels": [{"charges": "+1/0", "rests_on": "a hydrogen-like model with r²SCAN's band mass", "above_valence_band_eV": 1.63, "below_conduction_band_eV": 0.03, "kind": "shallow donor"}]}, "second_code": {"method": "For a random sample, VASP repeated this study in HSE06 with its own PAW files, from the same structures of r²SCAN's, which it relaxed. It shares the host's gap, the step from the supercell's k-point to the valence-band top, the permittivity and r²SCAN's changes in a larger supercell. It tried only the spins that r²SCAN had, and made no search for a lower state.", "formation_energy_from_the_elements_in_mid_gap": {"dft_eV": -0.52, "VASP_eV": -0.52, "difference_as_percent": 0.6}, "result": "Neither code has a settled deep level."}}, "DD-RSH-CAM": {"method": {"name": "DD-RSH-CAM supercell at one k-point, with the atoms relaxed from where r²SCAN left them after a search in PBEsol, and corrected for its size, with r²SCAN's changes of energy in a larger supercell of 128 atoms at four k-points", "program": "Our DFT code, after the semilocal runs in VASP 6.6.1, with our own scripts for the search, the relaxations and the size correction", "known_error": "As it's run here, against 9 measured levels of interstitials (all in Si or Ge), this method was 0.23 eV off on average, or 20% of the gap (54% at worst), and mostly too high, where guessing mid-gap is 26% off. Any that it didn't find in the gap (2) count as at its edge. That missed our pass mark, since it lacked over a fifth of the levels. It gave no value for 1 more. The tests of the method as it's run here weren't blind: the calculation, and our rules for which values count, were refined after results on those cases had been seen, though nothing was fitted to them."}, "values": {"host_band_gap_eV": 1.78, "stable_charges": [1, 0], "transition_levels": [{"charges": "+1/0", "rests_on": "a hydrogen-like model with r²SCAN's band mass", "above_valence_band_eV": 1.75, "below_conduction_band_eV": 0.03, "kind": "shallow donor"}]}, "second_code": {"method": "For a random sample, VASP repeated this study in DD-RSH-CAM with its own PAW files, from the same structures of r²SCAN's, which it relaxed. It shares the host's gap, the step from the supercell's k-point to the valence-band top, the permittivity and r²SCAN's changes in a larger supercell. It tried only the spins that r²SCAN had, and made no search for a lower state.", "result": "Neither code has a settled deep level."}}}, "agreement": "The functionals r²SCAN, HSE06 and DD-RSH-CAM agree that this defect can turn positive (a donor level), and that it is stable at a charge of +1 and 0. A level counts here however deep it is, and needn't dope the crystal. The one level that can be compared is (+1/0): r²SCAN, HSE06 and DD-RSH-CAM make it shallow by the same hydrogen-like model, and differ by under 1% of the gap. These results aren't independent: the hybrids start from r²SCAN's structures and spins, or from each other's, and try no other charge, and r²SCAN takes HSE06's band edges.", "formation_energy_from_the_elements_in_mid_gap": {"about": "The guest comes from its element at 0 K, and any atom that it replaces returns to its own, so no compound limits their chemical potentials. The Fermi level is in the middle of HSE06's gap, and each method has its own lowest charge there. The elements have r²SCAN's structures and magnetic orders in each method, but for weak moments and moves worth under 0.05 eV, and any change that r²SCAN found in a larger supercell is added in each. Unless it's noted otherwise, the r²SCAN and rev-vdW-DF2 values are VASP's, shifted by our DFT code's difference from it on single points in r²SCAN. The HSE06 value comes from the same code and supercells as its levels, with no dispersion forces. The rev-vdW-DF2 value comes from single points in VASP on r²SCAN's structures and spins, at each charge within 0.5 eV of the lowest in r²SCAN. HSE06's and rev-vdW-DF2's formation energies haven't been checked against measurements.", "r²SCAN": {"program": "VASP, shifted towards our DFT code", "charge": 1, "energy_eV": -0.58}, "HSE06": {"program": "our DFT code", "charge": 1, "energy_eV": -0.52, "by_charge_with_fermi_level_at_valence_band_top_eV": {"+1": -1.35}}, "rev-vdW-DF2": {"program": "VASP, shifted towards our DFT code", "charge": 1, "energy_eV": -0.5}, "agreement": {"on_the_sign": "they agree", "spread_eV": 0.08, "spread_as_percent_of_the_mean_size": 15}}, "explaining_quantities": {"about": "These are for the first supercell, and the charges that came out stable, except those whose energy is only an estimate. Each functional relaxes from the last one's structure, and stops once it's predicted to gain under 8 meV more (16 in r²SCAN, after its first step), so distances may be a few hundredths of an Å off its own minimum, or still the last one's. One k-point can split bonds that should be equal, by as much as 6% for a soft centre in a narrow gap, and so a splitting of that size doesn't show a real distortion. A guest's move off its site may be false too. Orbitals are Kohn–Sham ones at the supercell's one k-point, which misses the band edges, and count from that functional's own valence-band top with no correction for the cell's charge, so they aren't transition levels. The nearest atoms needn't all be bonded.", "host_band_edges_on_r²SCAN's_structure_with_the_mean_potentials_aligned": {"r²SCAN": {"valence_band_top_eV": 0.0, "conduction_band_bottom_eV": 1.37}, "HSE06": {"valence_band_top_eV": -0.25, "conduction_band_bottom_eV": 1.4}}, "host_static_permittivity_in_r²SCAN_principal_values": [10.5, 10.5, 10.5], "r²SCAN": {"moments_and_shares": "within VASP's atomic spheres", "by_charge": {"+1": {"no_atom_moved_in_this_functional": true, "nearest_atoms_Å": {"As": [2.48, 2.5, 2.52], "Sb": [2.61], "Al": [2.91, 2.92, 2.94, 2.97, 2.98, 2.99]}, "largest_move_of_a_host_atom_Å": 0.1, "the_cell's_moment_μB": 0, "highest_filled_orbital": {"eV": -0.2, "percent_on_the_guest": 0}, "lowest_empty_orbital": {"eV": 1.75, "percent_on_the_guest": 1}}}}, "HSE06": {"moments_and_shares": "Hirshfeld's and Voronoi's, in our DFT code", "by_charge": {"+1": {"nearest_atoms_Å": {"As": [2.48, 2.5, 2.51], "Sb": [2.6], "Al": [2.92, 2.92, 2.94, 2.97, 2.98, 2.99]}, "largest_move_of_a_host_atom_Å": 0.1, "the_cell's_moment_μB": 0, "highest_filled_orbital": {"eV": -0.22, "percent_on_the_guest": 0}, "lowest_empty_orbital": {"eV": 2.06, "percent_on_the_guest": 1}}}}, "DD-RSH-CAM": {"moments_and_shares": "Hirshfeld's and Voronoi's, in our DFT code", "by_charge": {"+1": {"nearest_atoms_Å": {"As": [2.48, 2.5, 2.51], "Sb": [2.6], "Al": [2.92, 2.92, 2.94, 2.97, 2.98, 2.99]}, "largest_move_of_a_host_atom_Å": 0.1, "the_cell's_moment_μB": 0, "highest_filled_orbital": {"eV": -0.23, "percent_on_the_guest": 0}, "lowest_empty_orbital": {"eV": 2.17, "percent_on_the_guest": 1}}}}}, "structure": {"host": {"relaxed_in": "r²SCAN", "relaxed_by": "our DFT code", "cell": {"a": 11.485}, "sites": [["Al", "16e", 0.13, 0.13, 0.13], ["Al", "16e", 0.6246, 0.6246, 0.6246], ["Sb", "4a", 0, 0, 0], ["As", "4b", 0.5, 0.5, 0.5], ["As", "24g", 0.5005, 0.25, 0.25]], "starting_structure": "an ordered model of a disordered alloy, made by putting other elements into a structure from the Materials Project or the Crystallography Open Database and relaxing it with the learned potential PET-OMat"}, "defect_in_r²SCAN": {"supercell_vectors_Å": [[0.0, 11.485, 0.0], [-11.485, 0.0, 0.0], [0.0, 0.0, 11.485]], "the_16_nearest_atoms_from_the_guest_by_charge_Å": {"+1": [["As", 1.43, 1.43, 1.43], ["As", -1.45, 1.43, -1.46], ["As", -1.46, -1.47, 1.44], ["Sb", 1.49, -1.51, -1.52], ["Al", 0.0, -0.02, 2.91], ["Al", 0.0, 2.92, -0.03], ["Al", -2.94, -0.03, -0.02], ["Al", 2.97, 0.03, 0.03], ["Al", -0.05, -2.98, 0.03], ["Al", -0.05, 0.03, -2.99], ["As", -1.44, 1.42, 4.29], ["As", -1.45, 4.29, 1.43], ["As", 1.44, -1.47, 4.29], ["As", -4.31, 1.42, 1.42], ["As", 1.45, 4.29, -1.47], ["As", 4.31, -1.47, 1.41]]}}}, "notes": {"on all the methods": ["Charges from +1 to −1 were calculated, in a supercell of 64 atoms whose images lie 11.5 Å apart. There, at one mean-value k-point, away from Γ, VASP relaxed 45 defect structures with PBEsol, and then, with r²SCAN, the best at each charge that the defect held. A relaxation stops, often at its first step in the second functional, once it is predicted to gain under 4 meV more in the first or 8 meV in the second (16 after its first step), and that gain is counted. One that runs out of steps may have up to 50 meV left. The size correction (after Kumagai and Oba) uses a static permittivity of 10.5. Of the structures in PBEsol, 24 began from random places, at a charge of +1. An earlier best structure at each such charge was also relaxed further in PBEsol, towards a tolerance of 0.2 meV. Where PBEsol left other forms near the best there, the lowest few were relaxed in r²SCAN too. That stage found no clearly lower state that is counted.", "Only its likeliest places and some random ones were calculated, so a lower one may have been missed.", "A guest that takes a host atom's site, and leaves that atom between the others, can count as this defect too, but the search often misses such forms. The values aren't compared with those of the two as separate defects, which may cost less.", "Only the nearest neighbours are listed, so longer bonds may be left out.", "Every value leaves out spin–orbit coupling, which in r²SCAN narrows the host's gap by 0.13 eV (9%).", "The host was relaxed with its symmetry kept. On a coarser k-mesh that both codes took, VASP's gap with the supercell's PAW files differs from our DFT code's in HSE06 by +0.020 eV (+1.2%), and in DD-RSH-CAM by +0.085 eV (+4.8%). The conduction-band bottom is set by our DFT code's gap, so depths below it from VASP's cells would change by as much against VASP's own.", "DD-RSH-CAM's share of exact exchange comes from the electronic permittivity in r²SCAN, and wasn't made self-consistent. Fitted to the screening in the random-phase approximation on r²SCAN's bands, its inverse range is 1.18 Å⁻¹.", "The search can still miss a lower structure. In 91 settled defects of a random sample, twelve further random starting structures at each charge that they held lowered the least energy at some Fermi level by over 0.1 eV in 11, in r²SCAN's first supercell. The median of those falls was 0.4 eV (17% of the gap), and the largest 1.9 eV. Counting unstable charges too, 27 of 424 states fell by over 0.1 eV. This record's search had one more round than was tested there, and how often that still misses a structure wasn't measured.", "To scale any error here, 0.1 eV is 6% of this crystal's gap in HSE06. The tests and other runs of ours that the methods' notes cite mostly used earlier builds of the programs."], "on r²SCAN": ["Aligned by the mean electrostatic potential, HSE06's valence-band top lies 0.25 eV below r²SCAN's, and its conduction-band bottom 0.03 eV above r²SCAN's, whose gap is 1.37 eV with the supercell's settings. Unless it is said below, a deep level stays put while those edges move, so its depth changes by that edge's shift.", "With r²SCAN, VASP also relaxed the states that are stable or nearly so in a larger supercell, of 128 atoms whose images lie 16.2 Å apart, and corrected them likewise. That changed their energies by 0.00 eV at +1. In that cell they and the perfect crystal were last relaxed with four k-points in place of one, which by itself changed their energies by up to 0.01 eV. The results include those changes, while the structures are the first cell's. Any other charge takes the change of the nearest one that was repeated. Counting from the valence-band top, the first cell alone gave (+1/0) shallow, about 0.034 eV from the conduction-band bottom by a hydrogen-like model.", "The level (+1/0) is shallow: no deeper state of its electron was found by a search that began in PBEsol, and a hydrogen-like model with a calculated band mass of 0.28 free-electron masses binds it by roughly 0.034 eV.", "At a charge of +1, it has 3 As at 2.48 to 2.52 Å, 1 Sb at 2.61 Å and 6 Al at 2.91 to 2.99 Å.", "These energies put the crystal 20 meV per atom above its competing phases of other formulas, which is within the functional's error, so it is taken as level with them, which narrows the chemical potentials' range or fixes them. From its element at 0 K, whatever else that would form, it costs 0.84 eV less.", "With the Fermi level less than 0.56 eV above the valence-band top its energy is below zero, so it would form until it had pushed the Fermi level back.", "The chemical potentials rest on energies at 0 K in r²SCAN, by our DFT code, of the elements, the host and any competing phases, each relaxed within its symmetry and searched for lower magnetic states in small cells. Those phases were picked from lists of known and predicted crystals by earlier calculations and learned potentials' estimates, so one may have been missed. Unmeasured cells that seem to be only the host with a little of the guest weren't counted.", "The potentials depend on a compound of which our lists have no measured structure. If it isn't really so stable, the defect would usually cost less."], "on HSE06": ["Our DFT code then relaxed the perfect cell and two of the defect's structures in HSE06, on the same lattice. The perfect cell's atoms moved by up to 0.01 Å, which gained 0.00 eV, and the defect's structures were given the same moves beforehand. The valence-band top and the gap of 1.66 eV are HSE06's by our DFT code for the crystal's own cell, whose atoms were relaxed likewise, but on a k-mesh and with its symmetry kept. That widened the gap by 0.01 eV.", "At each structure's end our DFT code searched for a lower electronic state, with the net spin free. The atoms were held in that search, so it can miss a state that is lower only once they have moved. For the states that count it found none more than 0.03 eV lower.", "With r²SCAN, VASP also relaxed the states that are stable or nearly so in a larger supercell, of 128 atoms whose images lie 16.2 Å apart, and corrected them likewise. That changed their energies by 0.00 eV at +1. In that cell they and the perfect crystal were last relaxed with four k-points in place of one, which by itself changed their energies by up to 0.01 eV. HSE06 wasn't run in that cell, and its energies at those charges are given the same changes. Any other charge takes the change of the nearest one that was repeated.", "As the Fermi level rises through the gap, the defect's charge goes from +1 to 0. (+1/0) is shallow: no deeper state of its electron was found, and a hydrogen-like model with a calculated band mass of 0.28 free-electron masses binds it by roughly 0.034 eV. No negative state was found to be stable in the gap.", "Counting from the valence-band top, the study from r²SCAN's energies, in HSE06's gap of 1.65 eV on r²SCAN's structure, has (+1/0) shallow, about 0.034 eV from the conduction-band bottom by a hydrogen-like model.", "At a charge of +1, it has 3 As at 2.48 to 2.51 Å, 1 Sb at 2.60 Å and 6 Al at 2.92 to 2.99 Å.", "In HSE06 some of the charge is in a band at a charge of 0, so that state is left out.", "The defect's own relaxation in HSE06 gained 0.01 eV at +1.", "These further numbers aren't settled. A state at a charge of 0 isn't counted, since some of the charge is in a band. If it is counted, then by HSE06's own states, at +1 and 0, (+1/0) lies 0.13 eV inside the conduction band. The energy of so spread an electron depends on the cell. At its one k-point, the perfect crystal's lowest empty level lies 0.49 eV above the conduction-band bottom, and the electron gains up to 0.09 eV by exchange with itself.", "A shallow level's depth isn't the hybrid's own, since the model takes the mass and permittivity that the study in r²SCAN used."], "on DD-RSH-CAM": ["Our DFT code then relaxed the perfect cell and two of the defect's structures in DD-RSH-CAM, on the same lattice. The perfect cell's atoms moved by up to 0.01 Å, which gained 0.00 eV, and the defect's structures were given the same moves beforehand. The valence-band top and the gap of 1.78 eV are DD-RSH-CAM's by our DFT code for the crystal's own cell, whose atoms were relaxed likewise, but on a k-mesh and with its symmetry kept. That hardly changed the gap. DD-RSH-CAM's share of exact exchange falls from 100% at short range to 12% at long range, which is the inverse of the crystal's electronic permittivity, and is half way between at 0.4 Å.", "At each structure's end our DFT code searched for a lower electronic state, with the net spin free. The atoms were held in that search, so it can miss a state that is lower only once they have moved. For the states that count it found none more than 0.03 eV lower.", "With r²SCAN, VASP also relaxed the states that are stable or nearly so in a larger supercell, of 128 atoms whose images lie 16.2 Å apart, and corrected them likewise. That changed their energies by 0.00 eV at +1. In that cell they and the perfect crystal were last relaxed with four k-points in place of one, which by itself changed their energies by up to 0.01 eV. DD-RSH-CAM wasn't run in that cell, and its energies at those charges are given the same changes. Any other charge takes the change of the nearest one that was repeated.", "As the Fermi level rises through the gap, the defect's charge goes from +1 to 0. (+1/0) is shallow: no deeper state of its electron was found, and a hydrogen-like model with a calculated band mass of 0.28 free-electron masses binds it by roughly 0.034 eV. No negative state was found to be stable in the gap.", "Counting from the valence-band top, the study from r²SCAN's energies, in HSE06's gap of 1.7 eV, has (+1/0) shallow, about 0.034 eV from the conduction-band bottom by a hydrogen-like model.", "At a charge of +1, it has 3 As at 2.48 to 2.51 Å, 1 Sb at 2.60 Å and 6 Al at 2.92 to 2.99 Å.", "In DD-RSH-CAM some of the charge is in a band at a charge of 0, so that state is left out.", "The defect's own relaxation in DD-RSH-CAM gained 0.00 eV at +1.", "These further numbers aren't settled. A state at a charge of 0 isn't counted, since some of the charge is in a band. If it is counted, then by DD-RSH-CAM's own states, at +1 and 0, (+1/0) lies 0.03 eV inside the conduction band. The energy of so spread an electron depends on the cell. At its one k-point, the perfect crystal's lowest empty level lies 0.48 eV above the conduction-band bottom, and the electron gains up to 0.19 eV by exchange with itself.", "A shallow level's depth isn't the hybrid's own, since the model takes the mass and permittivity that the study in r²SCAN used."]}, "run_times": ["HSE06 single point, with a search for lower states, in our DFT code (64 atoms): 235 s on 8 vCPUs (Intel Xeon).", "HSE06 relaxation, with a search for lower states, in our DFT code, 3 runs (64 to 65 atoms): 278 to 507 s each on 8 vCPUs (Intel Xeon).", "HSE06 band edges of the host in our DFT code (16 atoms): 17 s on 16 vCPUs (AMD EPYC).", "HSE06 relaxation of the host's own cell in our DFT code (16 atoms): 30 s on 8 vCPUs (AMD EPYC).", "HSE06 band edges of the host in our DFT code (16 atoms): 30 s on 8 vCPUs (AMD EPYC).", "DD-RSH-CAM single point, with a search for lower states, in our DFT code (64 atoms): 441 s on 8 vCPUs (Intel Xeon).", "DD-RSH-CAM relaxation, with a search for lower states, in our DFT code, 3 runs (64 to 65 atoms): 154 to 335 s each on 8 vCPUs (AMD EPYC).", "DD-RSH-CAM band edges of the host in our DFT code (16 atoms): 21 s on 16 vCPUs (AMD EPYC).", "DD-RSH-CAM relaxation of the host's own cell in our DFT code (16 atoms): 45 s on 8 vCPUs (AMD EPYC).", "HSE06 single point of a reference in our DFT code (1 atoms): 7 s on 8 vCPUs (AMD EPYC).", "r²SCAN single point, with a search for lower states, in our DFT code, 2 runs (64 to 65 atoms): 94 to 133 s each on 8 vCPUs (Intel Xeon).", "r²SCAN single point of a reference in our DFT code (1 atoms): 3 s on 8 vCPUs (AMD EPYC)."]}